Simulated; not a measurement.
{"formula": "Sr2GaSbO6", "space_group": "I4/m", "property": "point defect", "of": {"defect": "Sb vacancy"}, "method": {"name": "r²SCAN supercell at one k-point, searched from several starting structures in PBEsol, corrected for its size, and set against HSE06's band edges", "program": "VASP 6.6.1, with our DFT code for the band edges and the permittivity, and pydefect 0.10.1 for the correction", "known_error": "This sort of defect wasn't checked systematically, but donors' levels deeper than 0.1 eV were 0.4 eV from measured ones on average, and anion vacancies' 0.6 eV, and localised holes were up to 0.8 eV too deep; formation energies were 0.5 eV off for Schottky and Frenkel pairs, nearly all in halides, and a like calculation of neutral oxygen vacancies was 0.8 eV off."}, "notes": ["Charges from +3 to −5 were calculated, in a supercell of 60 atoms whose images lie 9.6 Å apart. There, at one mean-value k-point, away from Γ, VASP relaxed 81 defect structures with PBEsol, and then, with r²SCAN, the best at each charge that the defect held. A relaxation stops, often at its first step in the second functional, once it is predicted to gain under 4 meV more in the first or 8 meV in the second, and that gain is counted. One that runs out of steps may have up to 50 meV left. The size correction (after Kumagai and Oba) uses a static permittivity of 17.3 to 17.6 by axis.", "O₂ is taken as no richer than at 1000 K and 1 bar, and all else is at 0 K.", "The remaining notes are on the crystal's structure and ground state.", "The gap in r²SCAN is typically 20 to 30% too narrow, by our tests."], "caution": "Some of these results are doubtful; see the notes after them.", "structure": {"cell": {"a": 5.535, "c": 7.961}, "sites": [["Sr", "4d", 0, 0.5, 0.25], ["Ga", "2a", 0, 0, 0], ["Sb", "2b", 0, 0, 0.5], ["O", "4e", 0, 0, 0.2513], ["O", "8h", 0.2151, 0.2847, 0]], "relaxed_in": "r²SCAN", "starting_structure": "a calculated one from the Materials Project"}, "values": {"host_band_gap_eV": 3.23, "stable_charges": null, "transition_levels": [{"charges": "-3/-4", "above_valence_band_eV": null, "below_conduction_band_eV": null}, {"charges": "-4/-5", "above_valence_band_eV": 2.35, "below_conduction_band_eV": 0.89, "kind": "hole localised at the defect"}], "formation_energy_with_fermi_level_at_valence_band_top_eV": {"+3": 2.35, "+2": 3.67, "0": 6.77, "-1": 8.56, "-3": null, "-4": 14.93, "-5": 17.28}, "formation_energy_with_fermi_level_in_mid_gap_eV": null, "growth_for_these_energies": {"favours_the_defect": "most", "chemical_potentials_from_elements_at_0_K_eV": {"Sb": -4.12}, "in_equilibrium_with": ["O₂ gas at 1000 K and 1 bar", "solid Sr₃Ga₄O₉ from the Materials Project", "solid Sr₆Sb₂O₁₁ (structure by analogy)"]}, "opposite_growth": {"chemical_potentials_from_elements_at_0_K_eV": {"Sb": -0.23}, "in_equilibrium_with": ["solid Sr₂Sb₂O₇ from the Materials Project", "solid SrGa₂O₄ from the Materials Project", "solid Sr₂Sb₂O₅ (structure by analogy)"], "adds_to_formation_energy_eV": 3.89}, "unpaired_electrons": {"-4": 1, "-5": 0}}, "ground_state": {"method": "r²SCAN", "program": "our DFT code", "energy_above_hull_meV_per_atom": 0, "magnetic_order": "none"}, "notes_on_the_results": {"notes": ["Aligned by the mean electrostatic potential, HSE06's valence-band top lies 0.84 eV below r²SCAN's, and its conduction-band bottom 0.22 eV above r²SCAN's, whose gap is 2.18 eV with the supercell's settings. These values leave out spin–orbit coupling, which hardly changes the ground state's gap. Unless it is said below, a deep level stays put while those edges move, so its depth changes by that edge's shift.", "The level (−3/−4) isn't given: a further hole may well be held like the one before it, but this method can't show how deeply. At the level (−4/−5) the hole is localised on a single O (one with 1 Ga and 4 Sr neighbours). Its energy is taken from the orbital that it empties, in the distorted cell with that orbital filled, since r²SCAN would spread it out, and moves with the valence-band top from r²SCAN to HSE06.", "At a charge of −5, its 6 nearest O (at first 1.98 Å away) move about 0.2 Å outwards. At a charge of −1, one O atom nearby moves 1.5 Å, and then has 2 O at 1.44 to 1.50 Å. At a charge of 0, with one unpaired electron and 85% of the atoms' spin on four O, one O atom nearby moves 1.5 Å towards the site, and then has 2 O at 1.39 Å. At a charge of +2, with one unpaired electron and 68% of the atoms' spin on two O, one O atom nearby moves 1.6 Å, and then has 2 O at 1.44 Å, while one other O atom moves 1.3 Å, and 5 atoms have between them formed 3 O–O bonds of 1.37 to 1.44 Å. At a charge of +3, one O atom nearby moves 1.7 Å, and then has 2 O at 1.46 to 1.49 Å, while one other O atom moves 1.7 Å, and 6 atoms have between them formed 4 O–O bonds of 1.46 to 1.49 Å. At a charge of −4 the defect has the localised hole. 70% of its orbital is on one O, with 12% on another O nearby. The first O's bond to Ga, of 1.84 Å, lengthens by 0.07 Å, and its 4 bonds to Sr, of 2.42 to 2.74 Å, lengthen by between 0.02 and 0.28 Å.", "At a charge of +1 it or the atoms near it can rearrange, but the best such structure that was found misses being stable by 0.20 eV where it comes nearest: one O atom nearby moves 1.9 Å, into the empty site, and then has 2 O at 1.44 Å, while one other O atom moves 1.3 Å, and 4 atoms have between them formed 3 O–O bonds of 1.44 Å.", "The following capture's numbers are only for information, and aren't settled, since the energy of one of its two charges isn't. At a charge of +1 the defect can capture a hole from the valence-band top, which frees 1.75 eV. The atoms then rearrange, by 11.3 amu^½ Å in mass-weighted distance, and give 1.22 eV to phonons, so the emission peaks at 0.53 eV. Of that relaxation, 0.40 eV is the correction for the cell's size, mostly for the ions' polarisation beyond it. The motion and its forces are only those within the cell. An atom moves by 1.5 Å or more, so that distance is too long if a like site lies nearer. By the forces that set off that motion, the phonons' mean energy is 29 meV, and so the Huang–Rhys factor is 43. That makes the band 0.44 eV wide at half its height in the cold, and 0.62 eV at 300 K. The two states' parabolas cross 0.06 eV up, which is the classical barrier to capture without light. Any error in HSE06's gap passes into these energies. This capture is at the level (+2/+1), 1.75 eV above the valence-band top and 1.48 eV below the conduction-band bottom. That isn't among the levels above, since the state at a charge of +1 misses being stable by 0.20 eV where it comes nearest. In that state, one O atom nearby moves 1.9 Å, into the empty site, and then has 2 O at 1.44 Å, while one other O atom moves 1.3 Å, and 4 atoms have between them formed 3 O–O bonds of 1.44 Å.", "At a charge of −3 or above, the vacancy's holes can bond the anions around it in many ways. So further starting structures brought those anions together, or moved one towards the empty site. The most promising new structures, if any, were also relaxed in r²SCAN, and count where it finds them clearly lower. A still lower one isn't ruled out. At a charge of −5 the correction for the cell's size is 5.3 eV. It takes the charge as a point, and hasn't been tested here at so high a charge, so what rests on that state is less sure than usual.", "These further numbers aren't settled. A state at a charge of −3 isn't counted, since this method can't put a further, loosely held hole on the same footing as the trapped first one. If it is counted, then by r²SCAN's own states, at +3, +2, +1, 0, −1, −2, −3, −4 and −5, without the trapped one, the metastable (−3/−4) lies 1.28 eV below the conduction-band bottom, and (−2/−5) lies 1.04 eV below the conduction-band bottom.", "The closed shell at a charge of +1 came out unstable beside a stable open one, from whose structure it wasn't started. So a lower form or spin of it may have been missed, and its energy and levels aren't settled. That charge may be the lowest in mid-gap, so the energy there isn't settled. With the Fermi level at the conduction-band bottom, Ga on Sb's site and a distant vacancy of Ga together cost 2.5 eV less, so there this vacancy may turn into such a pair. By this method a hole also traps itself in the perfect crystal, by 0.35 eV, so no more than the rest of its depth binds it to the defect. Whether a charge more positive than −3 is stable isn't known, since that turns on an energy that this method can't give.", "These numbers aren't settled, and are only for information. The charges that came out stable are +3, +2, 0, −1, −4 and −5. With the Fermi level at the valence-band top, the formation energy came out at 5.42 eV at a charge of +1, 10.71 eV at −2 and 14.68 eV or less at −3. A bound isn't a run's energy, but that of the next charge with a weakly bound carrier added. Counted from the valence-band top, the runs put the level (+3/+2) at 1.31 eV, the level (+2/0) at 1.55 eV, the level (0/−1) at 1.80 eV and the level (−1/−4) at 2.12 eV. In mid-gap the formation energy came out at 6.77 eV.", "The size correction reaches 5.3 eV, so the energy at a charge of −5 is less sure. Only the nearest neighbours are listed, so longer bonds may be left out. HSE06 often makes so wide a gap too narrow, by a few tenths of an eV or, in the widest, by over 2 eV, so levels may lie further from one edge or both than is given, and one just inside the true gap may be missed. The edges' error also passes into the formation energies of charged states, and of those with a shallow or localised carrier."]}, "run_times": {"this_property": ["Our DFT code, HSE06 single point with band energies (10 atoms, 4×4×4 k-mesh, bands at 2 k-points): 12 s on 16 vCPUs (AMD EPYC).", "Our DFT code, r²SCAN single point with band energies (10 atoms, 6×6×6 k-mesh, bands at 4 k-points): 12 s on 4 vCPUs (Intel Xeon Platinum 8259CL).", "Our DFT code, r²SCAN DFPT Γ-point phonons, permittivity and Born charges with their ground state (10 atoms, 5×5×5 k-mesh, further k-points of its own for the field's response): 45 s on 4 vCPUs (AMD EPYC 9R45).", "pydefect, finite-size charge corrections, 102 runs: 2 to 3 s each on 4 vCPUs, summing to 3.6 min.", "Its runs, timed or not, include those on the perfect crystal, and any on an element, but not those behind its hull of competing phases."]}}